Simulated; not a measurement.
{"title": "AsH₃(g) → AsH₂* + H*, at two bonded surface atoms (bare Ga and bare As) on GaAs(110), strained by −1.5% in its plane", "sort": "dissociative adsorption", "process": "epitaxy on GaAs from the vapour, or its doping, pretreatment or contamination", "equation": "AsH₃(g) → AsH₂* + H*", "surface": "GaAs(110), strained by −1.5% in its plane: unreconstructed, and the face of cleavage rather than the usual one of growth. It is clean. The site is two bonded surface atoms (Ga and As), which are bare. In the equation, * marks a group on the surface.", "molecules": ["arsine"], "series": [{"series": "dissociative adsorption, as the strain changes (reaction: AsH₃(g) → AsH₂* + H*; crystal: GaAs; face: (110); cover of the other sites: none; at two bonded surface atoms (bare Ga and bare As))", "what_changes": "the strain", "here": "strained by −1.5% in its plane"}, {"series": "dissociative adsorption, as the reaction changes (crystal: GaAs; face: (110); cover of the other sites: none; strain: strained by −1.5% in its plane; at two bonded surface atoms (bare Ga and bare As))", "what_changes": "the reaction", "here": "AsH₃(g) → AsH₂* + H*"}], "method": {"slab": "The slab has 5 atomic layers, and was built, before its strain, at the bulk's r²SCAN+rVV10 lattice constants. Its lowest layer is held, as is the underside's ending of H. The top's reconstruction and cover were chosen, and weren't tested against others. For this record DFT relaxed all but the 24 held atoms of the slab's 72 (Ga₃₀As₃₀H₁₂), in a periodic cell of 11.80 by 11.13 Å at 90° (1.31 nm²) that is 25 Å high.", "dft": "Plane-wave PAW DFT in our DFT code, with a cutoff of 510 eV (around which the plane waves fade out), a 2×2 mesh of k-points shifted from Γ by 0.5 and 0.5 of a step, Gaussian smearing of 0.02 eV and a dipole correction. Each gas is one molecule in a box, at the same cutoff. Structures were converged on r²SCAN+rVV10's own forces, to 0.03 eV/Å unless a doubt says otherwise, by our optimiser, in which a learned potential only chooses the next point. Each energy is then a single point with a search for lower electronic states, magnetic ones included. The values in HSE06-D3(BJ), rev-vdW-DF2, RPBE and ωB97M-V are such single points on r²SCAN+rVV10's structures, and not those methods' own minima or saddles. RPBE has no dispersion term, so can put a state that dispersion binds, as it does a large adsorbed molecule, far too high.", "search": "Paths were searched with the potential PET-MAD (PET-MAD-S 1.6, learned from r²SCAN without spin), with D3(BJ) added. From 2 choices of reacting atoms it relaxed 101 poses with the bonds half made, tried to climb from 14 of them to saddles, and drove the bonds from 10 other starts, and found 16 paths, repeats included. The choices were of these sorts: AsH₂ goes to the Ga atom and H to the As atom; AsH₂ goes to the As atom and H to the Ga atom. 4 of the lowest paths were then tried in DFT. The record gives one that runs downhill from the gas if there is one, and otherwise the lowest, preferring those without side reactions. Each saddle has a negative curvature in DFT, and was followed down on both sides. A lower path, or another reaction altogether, may exist. Any barrier between the gas and the path's start wasn't searched for in DFT.", "zero_point_terms": "They are harmonic, from the vibrations of 10 atoms at and around the reacting bonds, with all the others held. Each is for r²SCAN+rVV10's own states, and needn't suit a method whose value is between others.", "warnings": "The optimiser's points go through the program's interface for dynamics, which can warn of a trajectory's energy whenever the search jumps to an unrelated structure. A real change of electronic state at a given structure shows against its single point, and is then listed as a doubt."}, "known_errors": ["This sort of step missed our check against measurements. Against 3 measured activation energies of hydrides' and HCl's sticking on Si(001) and Ge(001), with zero-point terms added and the lowest of our mechanisms for each, r²SCAN+rVV10 was off by 0.33 eV on average (98% of their mean size), and too low in each. On the same structures the error was 0.26 eV (77%) in HSE06-D3(BJ), 0.21 eV (62%) in rev-vdW-DF2, 0.19 eV (57%) in RPBE. An apparent activation energy of sticking is only a rough measure of the saddle's energy from the gas.", "In 94 random steps of this kind, a second search with two to four times the tries found a path more than 0.1 eV lower, or one with no barrier, in 6, where barriers averaged 1.0 eV. Six slower ones hadn't ended, and neither search can find a mechanism that wasn't among its routes.", "On our structures, mostly of non-metals, VASP's single points repeated 133 of r²SCAN+rVV10's barriers to 0.008 eV on average (1% of their mean size), and 159 reaction energies to 0.012 eV (1%). A finer k-mesh moved such values by under 0.01 eV on average (under 1%), and by 0.17 eV at most.", "Energies are electronic ones, extrapolated to no smearing, with no zero-point, thermal or entropy terms and no spin–orbit coupling. They hold for this slab and coverage, and the slab's size wasn't varied for this case."], "reacting_bonds": {"site_and_mechanism": "AsH₂ goes to the Ga atom and H to the As atom", "bonds_to_form": ["As73–Ga8", "H74–As4"], "bonds_to_break": ["As73–H74"]}, "outcome": "One saddle was found on the path.", "values": [{"quantity": "barrier", "definition": "The energy of the saddle less that of the adsorbed complex. The path itself starts 0.33 eV above the latter, and no barrier between those two was calculated.", "eV": {"r²SCAN+rVV10": 1.2, "HSE06-D3(BJ)": 1.27, "rev-vdW-DF2": 1.08, "RPBE": 1.11, "ωB97M-V": 1.5}, "agreement": "The slab's 4 methods with dispersion span 0.42 eV, or 35% of r²SCAN+rVV10's value.", "zero_point_term_to_add_eV": {"r²SCAN+rVV10": -0.1}}, {"quantity": "saddle's energy from the gas", "definition": "The energy of the saddle less that of the reactants apart. It's negative where the saddle lies below the gas's level.", "eV": {"r²SCAN+rVV10": 0.54, "HSE06-D3(BJ)": 0.44, "rev-vdW-DF2": 0.58, "RPBE": 1.08, "ωB97M-V": 0.84}, "agreement": "The slab's 4 methods with dispersion agree on the sign, and span 0.40 eV, or 74% of r²SCAN+rVV10's value. RPBE, without dispersion, has the same sign as r²SCAN+rVV10.", "zero_point_term_to_add_eV": {"r²SCAN+rVV10": -0.04}}, {"quantity": "reverse barrier", "definition": "The energy of the saddle less that of the path's end.", "eV": {"r²SCAN+rVV10": 0.7, "HSE06-D3(BJ)": 0.76, "rev-vdW-DF2": 0.66, "RPBE": 0.64, "ωB97M-V": 1.02}, "agreement": "The slab's 4 methods with dispersion span 0.36 eV, or 51% of r²SCAN+rVV10's value.", "zero_point_term_to_add_eV": {"r²SCAN+rVV10": -0.07}}, {"quantity": "adsorption energy", "definition": "The energy of the adsorbed complex less that of the reactants apart. It's negative where the gas binds, before it reacts. Only places near the reacting sites were searched.", "eV": {"r²SCAN+rVV10": -0.65, "HSE06-D3(BJ)": -0.83, "rev-vdW-DF2": -0.5, "RPBE": -0.04, "ωB97M-V": -0.66}, "agreement": "The slab's 4 methods with dispersion agree on the sign, and span 0.33 eV, or 51% of r²SCAN+rVV10's value. RPBE, without dispersion, has the same sign as r²SCAN+rVV10.", "zero_point_term_to_add_eV": {"r²SCAN+rVV10": 0.06}}, {"quantity": "reaction energy", "definition": "The energy of the path's end less that of the reactants apart. It's negative where the step releases energy. The product is the minimum in which this path ends, and may not be the lowest.", "eV": {"r²SCAN+rVV10": -0.15, "HSE06-D3(BJ)": -0.32, "rev-vdW-DF2": -0.07, "RPBE": 0.44, "ωB97M-V": -0.18}, "agreement": "The slab's 4 methods with dispersion agree on the sign, and span 0.25 eV, or 167% of r²SCAN+rVV10's value. RPBE, without dispersion, has the opposite sign to r²SCAN+rVV10.", "zero_point_term_to_add_eV": {"r²SCAN+rVV10": 0.02}}, {"quantity": "reaction energy to the lowest product found", "definition": "The same equation's energy, to the lowest product of a separate search over sites and conformers, which a learned potential proposed and DFT relaxed. No path to that product was calculated. This case's series take this value. Its route or site, before it relaxed: AsH₂ goes to the Ga atom and H to the As atom. In it As4 is bonded to H74, Ga7, Ga16 and Ga8; Ga8 is bonded to As5, As73, As20 and As4; As73 is bonded to H76, H75 and Ga8; H74 is bonded to As4.", "eV": {"r²SCAN+rVV10": -0.73, "HSE06-D3(BJ)": -0.91, "rev-vdW-DF2": -0.58, "RPBE": -0.11, "ωB97M-V": -0.75}, "agreement": "The slab's 4 methods with dispersion agree on the sign, and span 0.33 eV, or 45% of r²SCAN+rVV10's value. RPBE, without dispersion, has the same sign as r²SCAN+rVV10."}], "rate_constants": {"about": "log₁₀ of rates in s⁻¹ over one saddle at one site, by harmonic transition-state theory. Each takes its method's energies, and r²SCAN+rVV10's quantum vibrations of the atoms that the zero-point terms cover, with those under 50 cm⁻¹ raised to that. The spread is that of the methods with dispersion. It isn't the whole error, since tunnelling, other paths, anharmonic motion and the other atoms' entropy are left out. None is given where a barrier is too low for the theory, or from a molecule that the method binds by under 3kT. They haven't been checked against measurements, and aren't rates of growth or etching.", "tables": [{"of": "From the gas over the saddle. It's for a free site and an ideal gas at 1 Torr, and holds while adsorbed molecules mostly desorb again. None is given where they would mostly fill the site.", "rates": [{"celsius": 400, "log10_per_second": {"r²SCAN+rVV10": -1.5, "HSE06-D3(BJ)": -0.7, "rev-vdW-DF2": -1.8, "RPBE": -5.5, "ωB97M-V": -3.7}, "spread_in_decades": 3.0}, {"celsius": 550, "log10_per_second": {"r²SCAN+rVV10": -0.6, "HSE06-D3(BJ)": 0.0, "rev-vdW-DF2": -0.9, "RPBE": -3.9, "ωB97M-V": -2.4}, "spread_in_decades": 2.4}, {"celsius": 700, "log10_per_second": {"r²SCAN+rVV10": 0.0, "HSE06-D3(BJ)": 0.5, "rev-vdW-DF2": -0.2, "RPBE": -2.8, "ωB97M-V": -1.6}, "spread_in_decades": 2.1}]}, {"of": "From the adsorbed complex over the saddle. The molecule can desorb instead, so this doesn't rank gases by how readily they react.", "rates": [{"celsius": 400, "log10_per_second": {"r²SCAN+rVV10": 4.4, "HSE06-D3(BJ)": 3.8, "rev-vdW-DF2": 5.2, "RPBE": null, "ωB97M-V": 2.1}, "spread_in_decades": 3.1}, {"celsius": 550, "log10_per_second": {"r²SCAN+rVV10": 5.9, "HSE06-D3(BJ)": 5.5, "rev-vdW-DF2": 6.6, "RPBE": null, "ωB97M-V": 4.1}, "spread_in_decades": 2.5}, {"celsius": 700, "log10_per_second": {"r²SCAN+rVV10": 7.0, "HSE06-D3(BJ)": 6.6, "rev-vdW-DF2": 7.6, "RPBE": null, "ωB97M-V": 5.4}, "spread_in_decades": 2.2}]}, {"of": "Backwards from the path's end over the saddle.", "rates": [{"celsius": 400, "log10_per_second": {"r²SCAN+rVV10": 7.8, "HSE06-D3(BJ)": 7.4, "rev-vdW-DF2": 8.1, "RPBE": 8.3, "ωB97M-V": 5.4}, "spread_in_decades": 2.7}, {"celsius": 550, "log10_per_second": {"r²SCAN+rVV10": 8.7, "HSE06-D3(BJ)": 8.3, "rev-vdW-DF2": 9.0, "RPBE": 9.1, "ωB97M-V": 6.7}, "spread_in_decades": 2.3}, {"celsius": 700, "log10_per_second": {"r²SCAN+rVV10": 9.3, "HSE06-D3(BJ)": 9.0, "rev-vdW-DF2": 9.5, "RPBE": 9.7, "ωB97M-V": 7.7}, "spread_in_decades": 1.8}]}]}, "states": {"about": "All of these are r²SCAN+rVV10's, unless a key names another method. An atom's number is its place in the cell, and a bonded neighbour is any atom within about 1.3 times the sum of the covalent radii, which at a saddle can be a mere contact. Energies count from the surface before the step, with any arriving gas far away. An imaginary wavenumber is from DFT's curvature along a direction that the optimiser's model gave, so its size is a lower limit. Stiff vibrations are the harmonic ones above 1300 cm⁻¹, of the atoms around the reacting bonds alone. A slab's gap and edges are those of the whole thin slab at its k-points, surface states and underside included, so they aren't the material's own. Those points omit Γ, so they can overstate even the slab's gap, and serve only to compare states. Where a molecule has no bound empty level, its LUMO is a state of its box. The dipole is the whole cell's, and is positive where its positive end is on top.", "in_order": [{"state": "the surface before the step", "is": "a minimum", "bonded_neighbours_Å": {"As4": "Ga7 2.40, Ga8 2.40, Ga16 2.47", "Ga8": "As5 2.40, As4 2.40, As20 2.40"}, "bader_charges_e": {"As4": -0.63, "Ga8": 0.68}, "gap_eV": {"r²SCAN+rVV10": 1.71, "HSE06-D3(BJ)": 2.09}, "band_edges_from_the_vacuum_eV": {"r²SCAN+rVV10": {"highest_filled": -5.44, "lowest_empty": -3.73}, "HSE06-D3(BJ)": {"highest_filled": -5.61, "lowest_empty": -3.52}}, "dipole_e_Å": -0.11}, {"state": "the arriving gas", "is": "a molecule of AsH₃", "lengths_Å": {"As73–H74": 1.52}, "stiff_vibrations_per_cm": [2189, 2204, 2204], "bonded_neighbours_Å": {"As73": "H76 1.52, H75 1.52, H74 1.52", "H74": "As73 1.52"}, "bader_charges_e": {"As73": 0.75, "H74": -0.25}, "homo_lumo_gap_eV": {"r²SCAN+rVV10": 6.79, "HSE06-D3(BJ)": 6.85}}, {"state": "the adsorbed complex", "is": "a minimum off the path, the lowest that was found with the gas whole, which may lie at another site", "energy_eV": -0.65, "lengths_Å": {"As73–H74": 1.5, "As73–Ga8": 2.64, "As73–As4": 3.68}, "stiff_vibrations_per_cm": [2218, 2242, 2265], "bonded_neighbours_Å": {"As4": "Ga7 2.39, Ga8 2.43, Ga16 2.45", "Ga8": "As20 2.42, As5 2.43, As4 2.43, As73 2.64", "As73": "H76 1.50, H74 1.50, H75 1.51, Ga8 2.64", "H74": "As73 1.50"}, "bader_charges_e": {"As4": -0.67, "Ga8": 0.71, "As73": 0.74, "H74": -0.19, "sum over the atoms from the gas": 0.12}, "gap_eV": {"r²SCAN+rVV10": 1.75, "HSE06-D3(BJ)": 2.13}, "dipole_e_Å": 0.25}, {"state": "the path's start", "is": "a minimum", "energy_eV": -0.32, "lengths_Å": {"As73–Ga8": 3.4, "H74–As4": 3.64, "As73–H74": 1.54}}, {"state": "the saddle", "is": "a saddle", "energy_eV": 0.54, "lengths_Å": {"As73–Ga8": 2.59, "H74–As4": 1.86, "As73–H74": 2.04}, "angles_deg": {"H74–As73–Ga8": 42, "As73–H74–As4": 166}, "imaginary_wavenumber_per_cm": 622, "stiff_vibrations_per_cm": [2156, 2177], "bonded_neighbours_Å": {"As4": "H74 1.86, Ga7 2.41, Ga16 2.47, Ga8 2.67", "Ga8": "H74 1.74, As5 2.40, As20 2.40, As73 2.59, As4 2.67", "As73": "H75 1.52, H76 1.52, Ga8 2.59", "H74": "Ga8 1.74, As4 1.86"}, "bader_charges_e": {"As4": -0.52, "Ga8": 0.74, "As73": 0.38, "H74": -0.15, "sum over the atoms from the gas": -0.24}, "gap_eV": {"r²SCAN+rVV10": 1.74, "HSE06-D3(BJ)": 2.12}, "dipole_e_Å": -0.06}, {"state": "the path's end", "is": "a minimum", "energy_eV": -0.15, "lengths_Å": {"As73–Ga8": 2.43, "H74–As4": 1.55, "As73–H74": 3.57}, "stiff_vibrations_per_cm": [1939, 2140, 2179], "bonded_neighbours_Å": {"As4": "H74 1.55, Ga7 2.41, Ga16 2.46, Ga8 2.99", "Ga8": "H74 1.98, As5 2.41, As73 2.43, As20 2.45, As4 2.99", "As73": "H75 1.52, H76 1.53, Ga8 2.43", "H74": "As4 1.55, Ga8 1.98"}, "bader_charges_e": {"As4": -0.2, "Ga8": 0.73, "As73": 0.32, "H74": -0.3, "sum over the atoms from the gas": -0.48}, "gap_eV": {"r²SCAN+rVV10": 1.78, "HSE06-D3(BJ)": 2.17}, "dipole_e_Å": -0.12, "other_bonds_since_the_reactants": "Ga8–H74 formed, and As4–Ga8 parted"}]}, "structures": {"about": "Positions in Å of the reacting groups and the atoms that hold them, with the vacuum along +z. The slab is periodic in its plane, so two bonded atoms may be printed a cell apart. The minima and saddles are r²SCAN+rVV10's.", "the path's start": "As4 1.96 3.88 15.59; As5 5.90 3.87 15.58; Ga7 0.00 5.08 14.92; Ga8 3.93 5.12 14.97; Ga16 1.96 2.74 13.41; As20 3.93 6.87 13.30; As73 4.71 6.70 17.87; H74 4.12 6.69 16.45; H75 3.67 7.73 18.29; H76 3.80 5.55 18.29", "the saddle": "As4 1.93 3.82 15.59; As5 5.90 3.82 15.60; Ga7 -0.04 5.04 14.92; Ga8 4.08 5.33 15.15; Ga16 1.99 2.75 13.35; As20 3.92 6.86 13.31; As73 3.91 6.62 17.39; H74 2.78 5.31 16.30; H75 2.43 6.85 17.61; H76 3.91 5.36 18.24", "the path's end": "As4 1.92 3.91 15.48; As5 5.89 3.87 15.60; Ga7 -0.12 5.05 14.89; Ga8 4.32 5.69 15.46; Ga16 1.92 2.69 13.34; As20 3.98 6.88 13.34; As73 3.78 6.81 17.55; H74 2.63 5.04 14.67; H75 2.29 6.59 17.32; H76 3.91 5.47 18.25"}, "run_times": ["relaxations with the learned potential PET-MAD and D3(BJ) (72 atoms): 18 s on 8 vCPUs (AMD EPYC).", "search for the step's paths with the learned potential PET-MAD and D3(BJ) (76 atoms): 1,137 s on 16 vCPUs (AMD EPYC).", "r²SCAN+rVV10 relaxation in our DFT code, with the learned potential PET-MAD choosing the steps, 6 runs (72 to 76 atoms): 52 to 115 s each on 16 vCPUs (AMD EPYC, Intel Xeon).", "r²SCAN+rVV10 single point in our DFT code, with a search for lower electronic states, 9 runs (72 to 76 atoms): 126 to 258 s each on 16 vCPUs (AMD EPYC, AMD EPYC 9755, Intel Xeon).", "r²SCAN+rVV10 relaxation of a molecule in our DFT code, with the learned potential PET-MAD choosing the steps (4 atoms): 14 s on 8 vCPUs (AMD EPYC).", "r²SCAN+rVV10 single point of a molecule in our DFT code, with a search for lower electronic states (4 atoms): 15 s on 8 vCPUs (AMD EPYC).", "r²SCAN+rVV10 search for saddles and their ends in our DFT code, with the learned potential PET-MAD choosing the steps (76 atoms): 1,716 s on 16 vCPUs (AMD EPYC).", "rev-vdW-DF2 single point of a molecule in our DFT code, with a search for lower electronic states (4 atoms): 11 s on 8 vCPUs (AMD EPYC).", "RPBE single point of a molecule in our DFT code, with a search for lower electronic states (4 atoms): 7 s on 8 vCPUs (AMD EPYC).", "HSE06-D3(BJ) single point of a molecule in our DFT code, with a search for lower electronic states (4 atoms): 12 s on 8 vCPUs (AMD EPYC).", "ωB97M-V single point of a molecule in our DFT code, with a search for lower electronic states (4 atoms): 36 s on 8 vCPUs (AMD EPYC).", "rev-vdW-DF2 single point in our DFT code, with a search for lower electronic states, 2 runs (72 to 76 atoms): 124 to 199 s each on 16 vCPUs (AMD EPYC 9755, Intel Xeon).", "RPBE single point in our DFT code, with a search for lower electronic states, 2 runs (72 to 76 atoms): 59 to 237 s each on 16 vCPUs (AMD EPYC, Intel Xeon).", "HSE06-D3(BJ) single point in our DFT code, with a search for lower electronic states (72 atoms): 1,005 s on 16 vCPUs (Intel Xeon 6975P-C).", "ωB97M-V single point in our DFT code, with a search for lower electronic states (72 atoms): 2,513 s on 16 vCPUs (AMD EPYC).", "rev-vdW-DF2 single points on 3 structures in our DFT code, with a search for lower electronic states (76 atoms): 228 s on 16 vCPUs (AMD EPYC).", "RPBE single points on 3 structures in our DFT code, with a search for lower electronic states (76 atoms): 385 s on 16 vCPUs (Intel Xeon).", "HSE06-D3(BJ) single points on 3 structures in our DFT code, with a search for lower electronic states (76 atoms): 2,484 s on 16 vCPUs (AMD EPYC).", "ωB97M-V single points on 3 structures in our DFT code, with a search for lower electronic states (76 atoms): 13,220 s on 16 vCPUs (Intel Xeon).", "r²SCAN+rVV10 force constants by finite differences in our DFT code, 4 runs (72 to 76 atoms): 689 to 1,902 s each on 16 vCPUs (AMD EPYC 9755, Intel Xeon, Intel Xeon 6975P-C).", "r²SCAN+rVV10 force constants by finite differences in our DFT code (4 atoms): 38 s on 8 vCPUs (AMD EPYC).", "search for the lowest product with the learned potential PET-MAD and D3(BJ) (76 atoms): 245 s on 16 vCPUs (AMD EPYC).", "HSE06-D3(BJ) single point in our DFT code, with a search for lower electronic states (76 atoms): 23 s on one H100.", "ωB97M-V single point in our DFT code, with a search for lower electronic states (76 atoms): 56 s on one H100."]}